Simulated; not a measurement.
{"formula": "Cu2GeSe3", "space_group": "Imm2", "property": "dilute substitutional solute", "of": {"solute": "P"}, "method": {"name": "r²SCAN supercell, relaxed in a fixed cell and corrected for its strain", "program": "dft", "known_error": "In pure non-magnetic metals, plain r²SCAN missed 22 measured heats of solution by 0.13 eV on average and up to 0.5, 32 changes of volume by 0.6 Å³ and up to 3.8, with transition metals' the worst, and 18 bindings with a vacancy by 0.07 eV and up to 0.2, and all three heats at saturation were 0.3 to 0.7 eV too high; no compound was checked."}, "notes": ["One atom of P took the place of one of Se or Ge or Cu in a supercell of 48 atoms that repeats every 9.7 Å, and the atoms were relaxed in the fixed cell. Each of four unlike sites was calculated.", "An element's sites are numbered in the order in which the structure lists them.", "The remaining notes are on the crystal's structure and ground state.", "r²SCAN puts Cu's and Ag's filled d levels too high, so such a compound's gap is typically 0.6 to 1.1 eV too narrow, and can close."], "values": {"replaces": "Se", "site": ["Se", "2b", 0, 0.5, 0.255], "heat_of_solution_from_its_element_eV": -0.28, "chemical_potential_of_the_replaced_atom_for_that_heat_from_its_element_eV": -0.48, "heat_of_solution_at_saturation_eV": -0.06, "change_of_volume_Å3_per_solute_atom": -9.2}, "structure": {"cell": {"a": 3.986, "b": 11.727, "c": 5.537}, "sites": [["Cu", "4d", 0, 0.3327, 0], ["Ge", "2a", 0, 0, 0.0293], ["Se", "2b", 0, 0.5, 0.255], ["Se", "4d", 0, 0.1699, 0.2629]], "relaxed_in": "r²SCAN", "starting_structure": "a calculated one from the Materials Project"}, "ground_state": {"method": "r²SCAN", "program": "dft", "energy_above_hull_meV_per_atom": 12, "magnetic_order": "none"}, "notes_on_the_results": {"notes": ["Its heat of solution on Se1 is −0.28 eV, counted from black P (space group Cmce; measured enthalpies usually start from red P or else from white P, which lies higher), so dissolving it gives off heat. That is for the growth of the host that favours the solute most, with a chemical potential, counted from the element at 0 K, of −0.48 eV for Se, in equilibrium with elemental Ge and solid GeSe₂ from the Materials Project. The heat would be 0.15 eV on Se2, 1.15 eV on Ge and 2.24 eV on Cu, in the growth that favours each. At saturation the heat on Se1 is −0.06 eV, with chemical potentials, counted from the elements at 0 K, of −0.22 eV for P and −0.48 eV for Se, in equilibrium with elemental Ge, solid GeSe₂ from the Materials Project, solid Cu₅Ge₂Se₇ (structure by analogy) and solid CuGe₂P₃ from Alexandria. That heat depends on how stable solid Cu₅Ge₂Se₇ and solid CuGe₂P₃ really are, for which only a predicted structure was used. With little or no cost even then, it may dissolve far beyond the dilute limit, or form a compound that isn't listed.", "With the P on Se1, relaxing moves the nearest atoms: 2 Cu by 0.16 Å inwards; 2 Ge by 0.17 Å inwards. The P ends 0.04 Å off the site, and as nearest neighbours has 2 Cu at 2.23 Å and 2 Ge at 2.36 Å. By the cell's stress and the host's bulk modulus, each atom of P would shrink the crystal by 9.2 Å³, or 43% of a mean atom's volume. For the fixed cell's strain, 0.01 eV has been taken off its energy there. This state has no moments, and no run started with one on the solute.", "On Se2 the P would change the volume by −7.3 Å³, and has 3 Cu at 2.22 Å and 1 Ge at 2.26 Å. On Ge it would change the volume by −1.6 Å³, and has 4 Se at 2.31 to 2.59 Å. On Cu it would change the volume by +12.7 Å³, ends 0.81 Å off the site, and has 1 Cu at 2.24 Å and 2 Se at 2.33 Å.", "No site between the atoms was calculated. Each cell was relaxed again after the P had been pushed 0.3 Å off its place, so that no symmetry could hold it. That gained no more than 0.02 eV. A lower form may still have been missed. Zero-point motion and the entropy of vibrations are left out."]}, "run_times": {"this_property": ["Choice of a supercell: 2 s on 16 vCPUs (Intel Xeon).", "r²SCAN single point (6 atoms, 1,152 k-points): 34 s on 16 vCPUs (AMD EPYC).", "r²SCAN single point, 10 runs: from 32 s (6 atoms, 1,152 k-points) to 2.5 min (48 atoms, 144 k-points) on 16 vCPUs (AMD EPYC), summing to 13 min.", "r²SCAN relaxation in a fixed cell, 12 runs (48 atoms, 16 k-points): from 33 s (5 steps) to 2.4 min (19 steps) on 16 vCPUs (AMD EPYC), summing to 14 min.", "Together these used 7.2 vCPU-hours.", "Its runs, timed or not, include those on the perfect crystal, but not any shared ones behind its elements' energies and its competing phases."]}}